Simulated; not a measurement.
{"defect": "a dangling bond on Si, backed by two O and one Si", "passivant": "CH₃", "place": "1.4 Å into the amorphous SiO₂ from interface 1, strained Si₀.₇₅Ge₀.₂₅(110) under SiO₂", "stack": "SiO₂ on strained Si₀.₇₅Ge₀.₂₅(110)", "series": ["one dangling bond's passivants (at H123, a dangling bond on Si, backed by two O and one Si) in a stack of SiO₂ on strained Si₀.₇₅Ge₀.₂₅(110), by the passivant", "CH₃ on the dangling bonds in a stack of SiO₂ on strained Si₀.₇₅Ge₀.₂₅(110)", "CH₃, at the dangling bond that H123 leaves in a stack of SiO₂ on Si(110), and in stacks of the same bonding, by the channel's share of Ge"], "model": "The clean cell has 231 atoms and is 10.9 × 11.5 Å in the plane. It repeats 19 Å of Si₀.₇₅Ge₀.₂₅ and 12 Å of amorphous SiO₂, with no vacuum. In the plane the Si₀.₇₅Ge₀.₂₅ has r²SCAN's lattice constant of Si (a = 5.444 Å). The alloy has its share of Ge in each plane, at random, but its atoms that bond to the film's anions are all Si, and so are those that bear H. Its band edges are those of a 16-atom cell, which in r²SCAN lay within 0.06 eV (about 10% of the gap) of the mean of six random 64-atom ones. The film is one small, fully bonded network of about 2.3 g/cm³, which stands in for the glass. The channel's atoms with one, two and three bonds to O number 10, 1 and 0 at interface 1, and 10, 0 and 0 at interface 2. The cell has the bonds of a model of SiO₂ on Si(110). That is one of 48 networks that were annealed by switching bonds under a model of springs, with six H atoms on chosen sorts of site. The learned potential PET-MAD relaxed the lowest, and r²SCAN chose among eight for a low energy, a clean gap, a small field in the channel and a usual density. The cell was aged until 47 anneals and pushes with PET-MAD proposed nothing that r²SCAN put 0.01 eV lower. r²SCAN then relaxed its atoms and its period. A real interface has many local structures, and this is only one.", "method": "Plane-wave PAW DFT in our DFT code, with waves that fade out about a cutoff of 510 eV and end at 561, the one k-point (¼, ¼, ¼) and 0.01 eV of Gaussian smearing. The meta-GGA r²SCAN and the screened hybrid HSE06 each relaxed all the atoms, at a fixed lattice. The learned potential PET-MAD, which knows no charge, relaxed 12 starts of the bare defect and 70 with the passivant, and proposed their forms. Rough neutral single points, and then the relaxed states' orbitals, suggested which charges could be stable with the Fermi level between about -1.6 and 2.5 eV on HSE06's scale below. No charge past ±4 was tried, nor past ±2 in a cell that differs from the clean one only by an O atom or an added H. r²SCAN relaxed the likeliest forms, and any that were built by rule, with the charge +1, 0 or −1 when bare and 0 with the passivant. In each charge that the passivated one held, it also relaxed any new form among the lowest two that another learned potential found from those forms and 32 or more distortions. For the passivated defect that search had two rounds, whose starts and forms are counted together, repeats included. The second had more and other distortions, and handed up to twice as many forms to r²SCAN. HSE06 relaxed the lowest of them, and further starts. Each charge's lowest state was then solved again with a free spin and a search for lower electronic states. A charge counts only if it stays at the defect, and its periodic images are removed by this study's own solution of Komsa and Pasquarello's model for layered dielectrics. The single points are only of the charges that HSE06 holds. So small a cell can't show a shallow level. A layer's band edges are calculated apart, in the same functional on a k-mesh, and lined up by the potential at its inner atoms. They are the bulk material's, and lack a thin layer's confinement, though a monolayer's are those of the lone sheet. A crystal's have r²SCAN's shift from spin–orbit coupling, which nothing else has, and a glass's lie in the tails of its bands. No energy has vibrations or temperature.", "known_errors": "Against 10 measured activation energies of H₂'s reaction with dangling bonds and of the H's loss, with zero-point terms, HSE06 was 0.35 eV off on average (16% of their size). That missed our marks, but beat predicting no change between like cases. The others' mean misses were: HISS 0.36 eV (17%), r²SCAN 0.39 eV (18%). At the Si and Ge of a channel, its barriers counted from H₂ in the gas were on average 0.33 eV too low (21%), and its energies to free an H atom 0.48 eV too high (18%). Some of the measured barriers count from H₂ dissolved in the oxide, which could move that first error by 0.1 eV (6%) either way. Those are all in Si, SiGe, SiC or SiO₂, and no other material's, passivant's or step's energy was checked. r²SCAN's anharmonic X–H stretches were on average 2.6% from 12 measured ones, some of them on free surfaces. That failed our check, as it did no better between like cases than predicting no change. Against 10 measured levels of dangling bonds at Si and SiC under SiO₂, HSE06 was 0.58 eV off on average (28% of the gap). That failed our check, as it did no better between like cases than predicting no change. On Si its +1/0 levels were on average 0.31 eV too low (28%), and its 0/−1 levels 0.13 eV too high (12%). On SiC those of a C adatom over a second-layer C, which may not be the measured centre, were 2.01 eV too high (62%). Against 46 measured levels of main-group defects in bulk crystals, placed in the middle of such stacks' channels, HSE06 gave a value for 43, and was 0.13 eV off on average (7% of the gap). That missed our marks, but beat predicting no change between like cases. Against 24 measured levels of transition metals placed likewise, HSE06 was 0.18 eV off on average (13% of the gap). That passed our check. Against 9 measured levels in insulators, which are less surely assigned, HSE06 gave a value for 7, and was 0.54 eV off on average (8% of the insulator's calculated gap), mostly too low. That missed our marks, but beat predicting no change between like cases. Against 36 measured valence offsets at insulators, HSE06 was 0.73 eV off on average (36% of their size), mostly too low. That missed our marks, but beat predicting no change between like cases. HSE06's isotropic hyperfine couplings were a median of 22% from 9 measured ones. That missed our marks, but beat predicting no change between like cases. A 4×4 k-mesh moved r²SCAN's formation energies of seven defects by up to 0.03 eV (about 1%) in a stack on Si that is 12 Å wide, and a Si vacancy's by 0.18 eV (about 5%) in one of 11 Å. The search for forms had one round unless the method says two, and it can miss a lower one, above all in a glass. After one round, a harder search put some charge over 0.1 eV lower in r²SCAN in 18 of 70 random defects, by 0.55 eV on average (19% of those formation energies) and up to 1.3. After two, a third round did so in 8 of 50 others, by 0.47 eV on average (23% of those formation energies) and up to 1.0. A state with fewer than two unpaired electrons had our DFT code's light search for lower electronic states, and its standard one lowered none of 180 such states. In 139 defects, VASP's r²SCAN levels on the same structures differed by 0.02 eV on average (0.8% of the first layer's HSE06 gap). In 73 cases drawn at random, a wider search from another seed found a passivated form over 0.1 eV lower in r²SCAN for 21, by up to 3.44 eV (74% of its binding energy). In 69 cases, VASP's r²SCAN binding energy on the same structures differed by 0.03 eV on average (0.5%).", "notes": ["The stack was built round an H atom at this site, so a larger passivant may have less room than one that was there as the insulator grew.", "In each charge the search preferred forms in which the passivant stays as a cap on that atom. One with other bonds can be lower.", "Bare: The defect may have further levels in its own layer's wider gap, since a charge whose orbital lies in the bands of Si₀.₇₅Ge₀.₂₅ can't be kept on it here.", "Bare: At a level outside the gap of Si₀.₇₅Ge₀.₂₅, one of the two charges would in time give its carrier to those bands. It stays at the defect here, since this thin cell's gap is wider or its own atoms hold it.", "With the passivant: No other charge was run, as no form had an orbital at the defect that could take one in that range. This cell can't show a shallow level.", "With the passivant: The defect may have further levels in its own layer's wider gap, since a charge whose orbital lies in the bands of Si₀.₇₅Ge₀.₂₅ can't be kept on it here."], "conventions": "Edges, levels and orbitals count from each functional's own valence edge of Si₀.₇₅Ge₀.₂₅, where that layer comes nearest to the bare defect. A built-in field makes that edge vary with depth, which moves any energy that changes the charge. A binding energy is what it takes to remove the passivant, and a reaction energy is negative where passivation gives energy off. A solid element has its r²SCAN structure, a dense k-mesh, and no spin unless it's Cr, Mn, Fe, Co or Ni. An energy at an edge or at mid-gap has the Fermi level there in Si₀.₇₅Ge₀.₂₅, and each defect in its lowest held charge. Atoms keep their numbers in the clean stack, added ones follow those, and z runs across the layers. Each near atom is at its periodic image nearest the defect, so a bond may cross the cell's edge. An IAO charge is an atom's charge in our DFT code's intrinsic atomic orbitals.", "band_edges_eV": {"HSE06": {"Si₀.₇₅Ge₀.₂₅": {"valence": 0.0, "conduction": 0.9}, "amorphous SiO₂": {"valence": -3.81, "conduction": 3.66}}, "HISS": {"Si₀.₇₅Ge₀.₂₅": {"valence": 0.0, "conduction": 1.16}, "amorphous SiO₂": {"valence": -4.32, "conduction": 4.22}}, "TASK": {"Si₀.₇₅Ge₀.₂₅": {"valence": 0.0, "conduction": 0.82}, "amorphous SiO₂": {"valence": -3.56, "conduction": 4.94}}, "r²SCAN": {"Si₀.₇₅Ge₀.₂₅": {"valence": 0.0, "conduction": 0.55}, "amorphous SiO₂": {"valence": -3.21, "conduction": 3.16}}, "G₀W₀ from HSE06, in the bulk crystal, on HSE06's scale, with no like correction to the defect's levels": {"known_error": "G₀W₀'s edges aren't shown to be better than the hybrids'. It has no vertex terms or vibrations, its gap of Si is 1.41 eV, or 26% over the 1.12 measured at room temperature, and a start from r²SCAN made seven crystals' gaps 6 to 15% narrower.", "Si₀.₇₅Ge₀.₂₅": {"valence": -0.55, "conduction": 0.61}}}, "binding_energy_eV": {"against a free CH₃ radical": {"with both in charge 0": {"HSE06": 3.17, "HISS": 3.26, "r²SCAN": 3.19}, "at the valence edge": {"HSE06": 2.82, "HISS": 2.78, "r²SCAN": 3.14}, "at mid-gap": {"HSE06": 3.17, "HISS": 3.26, "r²SCAN": 3.19}, "at the conduction edge": {"HSE06": 3.17, "HISS": 3.26, "r²SCAN": 3.19}}}, "reaction_energy_at_mid-gap_eV": {"exchanging atoms with graphite and H₂ molecules": {"HSE06": -2.06, "HISS": -2.27, "r²SCAN": -2.08}, "from CH₄, giving off 1/2 H₂": {"HSE06": -0.69, "HISS": -0.82, "r²SCAN": -0.84}}, "effect on the gap of Si₀.₇₅Ge₀.₂₅": {"bare, it has a deep level in the gap; with the passivant, it is neutral across the gap": ["HSE06", "HISS", "r²SCAN"]}, "lowest_held_charges_as_the_Fermi_level_rises_through_that_gap": {"bare": {"HSE06": ["+1", "0"], "HISS": ["+1", "0"], "TASK": ["0"], "r²SCAN": ["+1", "0"]}, "passivated": {"HSE06": ["0"], "HISS": ["0"], "r²SCAN": ["0"]}}, "charge_transition_levels_eV": {"bare": {"+1/0": {"HSE06": 0.35, "HISS": 0.49, "TASK": -0.01, "r²SCAN": 0.05}, "0/−1": {"HSE06": 1.23, "HISS": 1.6, "TASK": 1.16, "r²SCAN": 0.96}}, "passivated": "No deep level was found."}, "agreement_of_the_functionals": {"spread_of_the_binding_energy_at_mid-gap": "0.09 eV, or 3% of HSE06's binding energy", "all_give_the_reaction_with_the_elements_one_sign": true, "all_give_one_effect_on_the_gap": true}, "bare_at_mid-gap_in_HSE06": [{"charge": "0", "net_spin_moment_mu_B": 1, "atoms": [{"atom": "Si122", "bonds_angstrom": {"O228": 1.623, "O189": 1.63, "Si113": 2.337}, "bond_angles_degrees": [111.4, 112.2, 114.5], "iao_charge": 1.03, "iao_charge_in_the_clean_stack": 1.2}], "largest_move_of_a_host_atom_angstrom": {"within 5 Å": 0.04, "beyond": 0.02}, "hirshfeld_spins": {"Si122": 0.56, "Si113": 0.13}, "hyperfine_couplings_MHz": [{"atom": "Si122", "isotope": "Si-29", "isotropic": -709.2, "principal_values": [-823.1, -655.8, -648.6]}, {"atom": "Si113", "isotope": "Si-29", "isotropic": -157.4, "principal_values": [-186.9, -146.4, -138.8]}, {"atom": "O189", "isotope": "O-17", "isotropic": -50.6, "principal_values": [-64.8, -44.1, -42.9]}, {"atom": "O228", "isotope": "O-17", "isotropic": -46.8, "principal_values": [-63.7, -39.0, -37.7]}], "localised_orbitals": [{"eV": -0.23, "spin": "up", "filling": 1.0, "share_on_the_near_atoms": 0.67, "largest_shares": {"Si122": 0.37, "Si113": 0.14}}], "included_correction_for_periodic_images_eV": 0.0}], "passivated_in_HSE06": [{"charge": "0", "net_spin_moment_mu_B": 0, "atoms": [{"atom": "C232", "bonds_angstrom": {"H234": 1.085, "H233": 1.086, "H235": 1.088, "Si122": 1.825}, "bond_angles_degrees": [105.8, 108.0, 109.5, 110.6, 110.7, 112.2], "iao_charge": -0.83}, {"atom": "H233", "bonds_angstrom": {"C232": 1.086}, "iao_charge": 0.19}, {"atom": "H234", "bonds_angstrom": {"C232": 1.085}, "iao_charge": 0.18}, {"atom": "H235", "bonds_angstrom": {"C232": 1.088}, "iao_charge": 0.2}, {"atom": "Si122", "bonds_angstrom": {"O228": 1.62, "O189": 1.63, "C232": 1.825, "Si113": 2.338}, "bond_angles_degrees": [104.7, 108.6, 109.4, 111.2, 111.2, 111.4], "iao_charge": 1.34, "iao_charge_in_the_clean_stack": 1.2}], "new_bonds_angstrom": {"Si122–C232": 1.82, "C232–H233": 1.09, "C232–H234": 1.09, "C232–H235": 1.09}, "largest_move_of_a_host_atom_angstrom": {"within 5 Å": 0.66, "beyond": 0.17}, "included_correction_for_periodic_images_eV": 0.0, "near_atoms_angstrom": {"C232": [-0.12, 0.04, 0.07], "H235": [0.2, -0.21, 1.08], "H233": [-0.29, 1.11, 0.03], "H234": [-1.04, -0.49, -0.17], "Si122": [1.26, -0.45, -1.02], "O228": [2.39, 0.68, -0.78], "O189": [1.78, -1.92, -0.57], "O163": [-1.86, 0.39, 2.31], "O202": [-1.08, -2.31, 1.59], "O193": [-1.69, 1.69, -1.99], "Si130": [-2.16, -1.2, 2.08], "Si113": [0.52, -0.45, -3.24], "O175": [-3.26, -1.21, 0.87], "Si154": [2.7, 2.25, -0.98], "Si118": [-0.74, 1.54, -3.34], "O207": [-3.54, 1.28, -0.21], "Si155": [-2.76, 2.43, -1.05], "H129": [0.99, 0.82, 3.63], "O205": [-1.51, -2.94, -2.12], "O197": [1.62, 3.06, -1.88], "O177": [-2.08, 3.42, 0.04], "O128": [1.44, 1.64, 3.42], "Si142": [-4.11, -0.23, -0.14], "Si157": [2.68, -3.15, -1.09], "O176": [-4.11, -0.78, -1.65]}}], "hydrogen's_vibrations_in_r²SCAN": {"charge": "0", "stretches_with_only_that_bond's_atoms_moving_per_cm": [{"bond": "C232–H235", "length_angstrom": 1.089, "with_H": {"harmonic": 3106, "anharmonic_fundamental": 2990}, "with_D": {"harmonic": 2280, "anharmonic_fundamental": 2218}}]}, "higher_forms_with_the_passivant": {"charge 0": {"r²SCAN": [{"eV_higher": 0.05, "net_spin_moment_mu_B": 0, "new_bonds_angstrom": {"Si122–C232": 1.83, "C232–H233": 1.09, "C232–H234": 1.09, "C232–H235": 1.09}}]}}, "run_times": ["r²SCAN relaxation in our DFT code, 8 runs (230 to 231 atoms): 51 to 164 s each on 16 vCPUs (AMD EPYC).", "search of the defect's forms with the learned potential PET-MAD, 3 runs (230 to 234 atoms): 288 to 533 s each on 16 vCPUs (AMD EPYC, Intel Xeon).", "r²SCAN single point with a search for lower states in our DFT code, 4 runs (230 to 231 atoms): 101 to 208 s each on 16 vCPUs (AMD EPYC).", "r²SCAN rough single points on the proposed forms in our DFT code, 5 runs (230 to 234 atoms): 65 to 139 s each on 16 vCPUs (AMD EPYC, AMD EPYC 9755, Intel Xeon 6975P-C).", "HSE06 relaxation in our DFT code (231 atoms): 279 s on 16 vCPUs (AMD EPYC).", "HSE06 single point with a search for lower states in our DFT code, 4 runs (230 to 231 atoms): 31 to 48 s each on one H200.", "HSE06 relaxation in our DFT code, 4 runs (230 atoms): 14 to 27 s each on one H200.", "HISS single point with a search for lower states in our DFT code, 4 runs (230 to 231 atoms): 48 to 81 s each on one H200.", "TASK single point with a search for lower states in our DFT code, 4 runs (230 to 231 atoms): 124 to 234 s each on 16 vCPUs (AMD EPYC).", "r²SCAN relaxation in our DFT code, 7 runs (234 atoms): 13 to 22 s each on one H100.", "relaxations with a learned potential, and not DFT, 2 runs (234 atoms): 9 to 19 s each on one shared H100.", "r²SCAN single point with a search for lower states in our DFT code (234 atoms): 13 s on one H100.", "HSE06 relaxation in our DFT code (234 atoms): 17 s on one H100.", "HSE06 single point with a search for lower states in our DFT code (234 atoms): 38 s on one H100.", "HISS single point with a search for lower states in our DFT code (234 atoms): 48 s on one H100.", "r²SCAN displacements of hydrogen in our DFT code (234 atoms): 397 s on 16 vCPUs (AMD EPYC 9755)."]}